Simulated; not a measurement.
{"formula": "NbNi12Zn3", "space_group": "P4/mmm", "property": "magnetic ground state among collinear orders", "method": {"name": "r²SCAN", "program": "dft", "known_error": "On metals of V to Ni other than oxides and halides in our tests, it told rightly whether a magnet has a net moment or is an antiferromagnet in 82 of 96, made strong magnets' net moments 14% too large on average, and gave moments to 13 of 22 that have no magnetic order. Its competing phases and elements may have used any of our builds. Put on one zero, their energies agreed within 0.13 meV per atom in nine of ten, but about one magnetic run in fifty ended in another state."}, "notes": ["The moments are spins alone, and a site's is that within a sphere whose radius is about 0.4 of its atom's shortest bond.", "A label such as Ni2 counts that element's sites, in the structure's order.", "Moments that are too large can reverse the polarisation's sign, as they do in iron.", "In our tests r²SCAN made most magnetic metals' net moments too large, a few by over half. A weak moment can be several times too large, and even a large one may not be real."], "caution": "Some of these results are doubtful; see the notes after them.", "structure": {"cell": {"a": 3.576, "c": 14.098}, "sites": [["Nb", "1a", 0, 0, 0], ["Ni", "1c", 0.5, 0.5, 0], ["Ni", "1d", 0.5, 0.5, 0.5], ["Ni", "2h", 0.5, 0.5, 0.2532], ["Ni", "4i", 0, 0.5, 0.1292], ["Ni", "4i", 0, 0.5, 0.3766], ["Zn", "1b", 0, 0, 0.5], ["Zn", "2g", 0, 0, 0.2546]], "relaxed_in": "r²SCAN", "starting_structure": "a calculated one from the Alexandria database"}, "values": {"magnetic_order": "ferromagnetic", "kind_of_order_is_decided_in_this_method": false, "net_moment_μB_per_formula_unit": 3.75, "magnetisation_T": 0.24, "site_moments_μB": {"Nb": -0.06, "Ni2": 0.51, "Ni3": 0.54, "Ni4": 0.17, "Ni5": 0.53}, "spin_polarisation_at_fermi_level_percent": -68, "list_of_orders": [{"order": "parallel spins", "energy_meV_per_magnetic_atom": 0}, {"order": "spins opposed in none of the Ni2–Ni5 pairs at 2.49 Å, all of the Ni4–Ni4 pairs at 3.64 Å and 1/5 of the Ni3–Ni3 pairs at 7.15 Å", "energy_meV_per_magnetic_atom": 0.2}, {"order": "spins opposed in half of the Ni2–Ni5 pairs at 2.49 Å, all of the Ni4–Ni4 pairs at 3.64 Å and 1/5 of the Ni3–Ni3 pairs at 7.15 Å", "energy_meV_per_magnetic_atom": 19.0}]}, "ground_state": {"method": "r²SCAN", "program": "dft", "energy_above_hull_meV_per_atom": 14}, "notes_on_the_results": {"notes": ["By their coarse meshes of k-points, the list's energies can be several meV off.", "The polarisation is averaged over about 0.1 eV, and is negative since it favours the minority spin.", "The magnetic order is undecided, since the lowest states are too close to rank with confidence. One of them has opposed spins and no net moment, and the values are for another.", "This is the lowest state found from 38 collinear starts. The list's distances and energies, per magnetic atom, are from rougher runs with fewer k-points, on the structure relaxed from parallel spins. With the full k-points, and relaxed only where that promised a gain, the best other state lies 0.4 meV per magnetic atom higher. The list leaves out further states, from +49 up. The atoms that count as magnetic here are 7/12 of the Ni."]}}